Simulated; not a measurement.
{"formula": "HfN", "space_group": "Fm-3m", "property": "phonon-limited electrical resistivity", "method": {"name": "Harmonic phonons and their coupling to the electrons by linear response in PBEsol, with spin–orbit coupling, and then the Boltzmann equation, whose result our own script scales to the converged plasma energy", "program": "dft", "known_error": "In our tests on 16 heavy metals it gave 0.6 to 1.3 times the measured resistivities, and typically 0.85 times."}, "notes": ["The mesh of phonons stands for a supercell 13 Å wide. The electrons' smearing of 0.4 eV, with which the phonons were calculated, can hide a weak charge-density wave.", "The wire is a square one, whose walls scatter every electron diffusely.", "In our tests on 19 superconductors, which were without spin–orbit coupling, λ in PBEsol missed the value inferred from experiment by a factor of 1.4 on average.", "It's in PBEsol since the DFT code's linear response in r²SCAN doesn't take spin–orbit coupling.", "The remaining notes are on the crystal's structure and ground state.", "A real form can lie above another if it is made at high pressure or temperature. DFT can also misrank two forms, as r²SCAN puts rutile above anatase, and hcp Co above bcc."], "caution": "Some of these results are doubtful; see the notes after them.", "values": {"resistivity_300K_microohm_cm": 11, "resistivity_rise_300K_percent_per_K": 0.42, "resistivity_77K_microohm_cm": 1.5, "resistivity_of_8nm_wire_along_best_of_three_axes_300K_microohm_cm": 17, "current_weighted_mean_free_path_300K_nm": 6.0, "drude_lifetime_300K_fs": 5.1, "electronic_thermal_conductivity_by_wiedemann_franz_300K_W_per_m_K": 64, "plasma_energy_eV": 9.2, "root_mean_square_fermi_speed_1e6_m_per_s": 1.11, "states_of_both_spins_at_fermi_level_per_eV_per_atom": 0.3, "electron_phonon_coupling_lambda": 0.72, "transport_electron_phonon_coupling": 0.95, "phonon_energy_below_which_half_of_the_transport_coupling_lies_meV": 19}, "measured": ["The measured resistivity is 14.2 μΩ cm, at an unstated temperature, on an epitaxial film (quoted by Villamayor et al., arXiv:1808.10614, 2018).", "A measured resistivity includes scattering by defects, and in a magnet by spins.", "Measured on HfN (Fm-3m): plasma energy 8.01 eV (film, 295 K, Drude-Lorentz fit to published optical spectra).", "Measured on HfN (Fm-3m): plasma energy 8.09 eV (film, 295 K, Drude-Lorentz fit to published optical spectra).", "Measured: resistivity 32 μΩ cm (300 K).", "Measured: resistivity 33 μΩ cm (fcc).", "Measured: resistivity 33 μΩ cm (rock-salt, bulk, approximate)."], "structure": {"cell": {"a": 4.525}, "sites": [["Hf", "4a", 0, 0, 0], ["N", "4b", 0.5, 0.5, 0.5]], "relaxed_in": "r²SCAN", "starting_structure": "a measured one from the Crystallography Open Database"}, "ground_state": {"method": "r²SCAN", "program": "dft", "energy_above_hull_meV_per_atom": 39, "magnetic_order": "none"}, "notes_on_the_results": {"notes": ["The values aren't for the structure given, but for the one to which it relaxes again in PBEsol without spin–orbit coupling, where its volume is 1.6% smaller.", "In μΩ cm, the resistivity is 1207 times the transport coupling, λ_tr, over the square of the plasma energy in eV, times 0.86 for how fully 300 K excites the phonons, and times 0.98 for the rest: the current favours the states that scatter least, and the bands change within kT of the Fermi level. The rise with temperature and the value at 77 K are by Ziman's formula, which at 77 K lay 10 to 80% above the full Boltzmann equation in our tests.", "The mean free path isn't scaled to the converged plasma energy, and its convergence with the mesh for the Fermi surface wasn't checked. With an eighth of the points on the mesh for the Fermi surface, the resistivity comes out within 1%, and the wire's differs by 4%. The full mesh's density of states is within 3% of the converged one. The phonons' own mesh wasn't refined.", "The remaining notes are on the crystal's structure and ground state.", "The crystal lies 39 meV per atom above another structure of this formula, one from OQMD in space group P6_3/mmc."]}, "run_times": {"this_property": ["PBEsol single point (2 atoms, 7×7×7 k-mesh): 1 s on 4 vCPUs (AMD EPYC).", "PBEsol relaxation, 2 runs (2 atoms): 12 s (21×21×21 k-mesh, 3 steps) and 13 s (16×16×16 k-mesh, 5 steps) on 4 vCPUs (AMD EPYC).", "PBEsol+SOC DFPT electron–phonon coupling with its ground state, Boltzmann resistivity and Eliashberg equations (2 atoms, 12×12×12 k-mesh, 4×4×4 q-mesh, 30×30×30 fine k- and q-mesh): 8.0 min on 60 vCPUs (AMD EPYC).", "Together these used 8.0 vCPU-hours."]}}